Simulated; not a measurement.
{"formula": "Cu4MnTe4", "space_group": "I-42m", "property": "relaxed structure and formation energy", "method": {"name": "r²SCAN", "program": "dft", "known_error": "On magnetic metals in our tests, it missed measured formation enthalpies by 0.08 eV per atom and volumes by 2% on average. Its competing phases and elements may have used any of our builds. Put on one zero, their energies agreed within 0.13 meV per atom in nine of ten, but about one magnetic run in fifty ended in another state."}, "notes": ["A learned potential took the relaxation's first steps, and DFT finished it. No distortion of lower symmetry was looked for, except any that an order of spins or orbitals brings, so the crystal may be unstable against one.", "The values with spin–orbit coupling rest on a further run, with no atom moved and the spins started along c. All the others leave it out.", "The hull is built from a list of measured and predicted phases of these elements, in the same method. Most of those were relaxed by a learned potential and then loosely by DFT, which in a few left the potential's cell as it was.", "In our tests the cohesive energies of 22 transition metals missed by 0.4 eV per atom on average, and a compound carries its elements' errors in proportion.", "The states at the Fermi level are averaged over about 0.1 eV.", "A label such as Cu1 counts that element's sites, in the structure's order.", "The formation energy is relative to fcc Cu, antiferromagnetic δ-Mn (lower in r²SCAN than its usual form) and trigonal Te.", "Our list of phases has no other structure of this formula, so none was compared.", "r²SCAN can give a metal moments that are too large, or that the real one lacks, and can choose the wrong order."], "values": {"formation_energy_eV_per_atom": -0.183, "energy_above_hull_meV_per_atom": 19, "cohesive_energy_eV_per_atom": 3.28, "band_gap_eV": 0.0, "states_at_fermi_level_per_eV_per_atom": 0.47, "unenhanced_sommerfeld_coefficient_mJ_per_K2_per_mol_of_atoms": 1.11, "density_g_per_cm3": 6.47, "volume_Å3_per_atom": 23.38, "magnetic_order": "ferromagnetic", "kind_of_order_is_decided_in_this_method": true, "net_moment_μB_per_formula_unit": 3.64, "formation_energy_with_spin_orbit_eV_per_atom": -0.178, "band_gap_with_spin_orbit_eV": 0.0, "states_at_fermi_level_with_spin_orbit_per_eV_per_atom": 0.47, "dimensions_of_bonding": 3, "is_polar": false, "nearest_neighbours_Å": {"Cu–Te": 2.54, "Mn–Te": 2.69}, "neighbours": {"Cu1": "4 Te at 2.59 Å and 2 Mn at 2.96 Å [CuTe₄ tetrahedron, angles 106 to 115°]", "Cu2": "4 Te (2 at 2.54 and 2 at 2.60 Å) and 1 Mn at 2.78 Å [CuTe₄ tetrahedron, angles 99 to 121°]", "Mn": "4 Te at 2.69 Å and 6 Cu (2 at 2.78 and 4 at 2.96 Å) [MnTe₄ tetrahedron]", "Te": "4 Cu (1 at 2.54, 2 at 2.59 and 1 at 2.60 Å) and 1 Mn at 2.69 Å"}, "lowest_mixture_of_other_formulas": [{"formula": "Cu7Te4", "space_group": "P-3m1", "share_of_atoms": 0.407, "formation_energy_eV_per_atom": -0.081, "structure_is_from": "OQMD"}, {"formula": "CuTe", "space_group": "C2/m", "share_of_atoms": 0.37, "formation_energy_eV_per_atom": -0.091, "structure_is_from": "our own calculations"}, {"formula": "MnTe", "space_group": "P4/nmm", "share_of_atoms": 0.222, "formation_energy_eV_per_atom": -0.607, "structure_is_from": "our own calculations"}], "energy_above_that_mixture_meV_per_atom": 19}, "structure": {"cell": {"a": 5.926, "c": 11.984}, "sites": [["Cu", "4c", 0, 0.5, 0], ["Cu", "4e", 0, 0, 0.2316], ["Mn", "2a", 0, 0, 0], ["Te", "8i", 0.2357, 0.2357, 0.3728]], "relaxed_in": "r²SCAN", "before_relaxation": {"source": "a calculated one from the Alexandria database", "space_group": "I-42m", "cell": {"a": 5.955, "c": 12.05}, "sites": [["Cu", "4c", 0, 0.5, 0], ["Cu", "4e", 0, 0, 0.2319], ["Mn", "2a", 0, 0, 0], ["Te", "8i", 0.2373, 0.2373, 0.3742]]}}, "notes_on_the_results": {"notes": ["Through its 4 Te, Cu1 shares edges with 2 Mn, and corners with 12 Cu (Cu–Te–Cu 104 to 115°). Through its 4 Te, Cu2 shares an edge with 1 Mn, and corners with 12 Cu (Cu–Te–Cu 104 to 115°) and 2 Mn. Through its 4 Te, Mn shares edges with 6 Cu, and corners with 4 Cu.", "The CuTe in the mixture lies 12 meV per atom below a measured form, which is in space group Pmmn (COD 1526237).", "The MnTe in the mixture lies 49 meV per atom below its usual form, which is in space group P6_3/mmc (COD 1537607).", "The relaxed crystal is itself among the listed phases, one from Alexandria."]}, "run_times": {"relaxation_and_ground_state": ["The learned potential PET-OMat, first guess at the structure, which DFT may not use (9 atoms): 9 s on 4 vCPUs (Intel Xeon).", "r²SCAN single point, 9 runs (spin-polarised): from 12 s (9 atoms, 75 k-points, light settings) to 44 s (9 atoms, 432 k-points) on 4 vCPUs (AMD EPYC), summing to 3.5 min.", "r²SCAN single point, 7 runs (spin-polarised): from 11 s (9 atoms, 8×8×8 k-mesh, light settings) to 4.3 min (36 atoms, 256 k-points) on 16 vCPUs (AMD EPYC), summing to 8.5 min.", "r²SCAN relaxation, 5 runs (spin-polarised): from 12 s (9 atoms, 200 k-points, 4 steps) to 2.0 min (36 atoms, 54 k-points, 4 steps) on 16 vCPUs (AMD EPYC), summing to 4.0 min.", "r²SCAN single point with band energies (9 atoms, 1,024 k-points, bands at 112 k-points, spin-polarised): 49 s on 16 vCPUs (AMD EPYC).", "r²SCAN single point with density of states (9 atoms, 5×5×5 k-mesh, 10×10×10 k-mesh for the density of states, spin-polarised): 19 s on 16 vCPUs (AMD EPYC).", "r²SCAN+SOC single point with density of states (9 atoms, 5×5×5 k-mesh, 10×10×10 k-mesh for the density of states): 40 s on 16 vCPUs (AMD EPYC).", "Together these used 4.1 vCPU-hours."]}}